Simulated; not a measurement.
{"formula": "Cs2Te3", "space_group": "Cmc2_1", "property": "point defect", "of": {"defect": "Se on Te's site", "site": ["Te", "8b", 0.2495, 0.3326, 0.8516]}, "method": {"name": "HSE06 supercell at one k-point, with the atoms held where r²SCAN+rVV10 left them after a search in PBEsol, and corrected for its size", "program": "VASP 6.6.1, with our DFT code for the band gap and the permittivities, and pydefect 0.10.1 for the correction"}, "notes": ["Charges from +2 to −2 were calculated, in a supercell of 50 atoms whose images lie 12.1 Å apart. There, at one mean-value k-point, away from Γ, VASP relaxed 16 defect structures with PBEsol, and then, with r²SCAN+rVV10, the best at each charge that the defect held. A relaxation stops, often at its first step in the second functional, once it is predicted to gain under 4 meV more in the first or 8 meV in the second, and that gain is counted. One that runs out of steps may have up to 50 meV left. The size correction (after Kumagai and Oba) uses a static permittivity of 6.0 to 14.5 by axis. Of two sites it is on the one that is lowest at a charge of 0, by 0.28 eV in PBEsol. Its other charges were started only there, and on another site its levels may differ.", "An electron that might trap itself beside it wasn't sought. Only the nearest neighbours are listed, so longer bonds may be left out.", "The remaining notes are on the crystal's structure and ground state.", "Without spin–orbit coupling, a narrow gap in r²SCAN+rVV10 of a compound of Sb, Te, Hg or Tl can be too wide as well as too narrow."], "structure": {"cell": {"a": 8.581, "b": 12.132, "c": 8.567}, "sites": [["Cs", "4a", 0, 0.0802, 0], ["Cs", "4a", 0, 0.4095, 0.2168], ["Te", "4a", 0, 0.2808, 0.6539], ["Te", "8b", 0.2495, 0.3326, 0.8516]], "relaxed_in": "r²SCAN+rVV10", "starting_structure": "a calculated one from the Materials Project"}, "values": {"host_band_gap_eV": 1.16, "stable_charges": [0], "transition_levels": []}, "ground_state": {"method": "r²SCAN+rVV10", "program": "our DFT code", "energy_above_hull_meV_per_atom": 0, "magnetic_order": "none"}, "notes_on_the_results": {"notes": ["VASP then ran HSE06 on three of the defect's structures and on the perfect cell, with the atoms held. Those are the states that were stable in r²SCAN or might become so, and the hybrid hasn't tested any other charge. The valence-band top is the perfect cell's highest level, moved by r²SCAN's step from its k-point to the true top, and the gap of 1.2 eV is HSE06's by our DFT code. These values leave out spin–orbit coupling, which narrows the ground state's gap by 0.05 eV.", "The defect is neutral at every Fermi level, with no level found in the gap. No positive state was found to be stable in the gap. No negative state was found to be stable in the gap (though the crossing (0/−2) lies only 0.30 eV inside the conduction band).", "Counting from the valence-band top, the study from r²SCAN+rVV10's energies, in the same gap, has no level in the gap.", "At a charge of 0, it has 1 Te at 2.57 Å, where Te had 1 Te at 2.80 Å."], "on_the_method": {"known_error": "This sort of defect wasn't checked systematically, but donors' levels deeper than 0.1 eV were 0.3 eV from measured ones on average, and anion vacancies' 0.5 eV."}}, "run_times": {"this_property": ["Our DFT code, r²SCAN single point, 2 runs (10 atoms): 14 s (3×3×3 k-mesh) and 29 s (90 k-points) on 4 vCPUs (AMD EPYC).", "Our DFT code, r²SCAN single point with band energies (10 atoms, 60 k-points, bands at 78 k-points): 23 s on 16 vCPUs (AMD EPYC).", "Our DFT code, r²SCAN single point with band energies (10 atoms, 60 k-points, bands at 17 k-points): 37 s on 4 vCPUs (AMD EPYC).", "Our DFT code, HSE06 single point with band energies (10 atoms, 48 k-points, bands at 3 k-points): 2.4 min on 32 vCPUs (Intel Xeon).", "Our DFT code, r²SCAN single point with band energies (10 atoms, 48 k-points, bands at 4 k-points): 20 s on 4 vCPUs (AMD EPYC).", "Our DFT code, r²SCAN DFPT Γ-point phonons, permittivity and Born charges with their ground state (10 atoms, 60 k-points, 240-point k-mesh for the density and further k-points of its own for the field's response): 5.3 min on 16 vCPUs (Intel Xeon).", "pydefect, finite-size charge corrections, 16 runs: 2 to 3 s each on 4 vCPUs, summing to 33 s.", "Its runs, timed or not, include those on the perfect crystal, and the semilocal search for the defect's structures."]}}